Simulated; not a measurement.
{"property": "core-level binding energies and their shifts (XPS)", "surface": "α-cristobalite SiO₂(101) with 4.9 single silanols per nm²", "species": "What this step leaves on the surface.", "step": "Ligand's removal by a hydrogen atom, on α-cristobalite SiO₂(101) with 4.9 single silanols per nm²: first Sb(NMe₂)₃ binds at O–H and loses NMe₂ as HNMe₂; and in this step an H atom takes the grafted group's NMe₂, as HNMe₂", "equation": "O–Sb(NMe₂)₂* + H → O–Sb(NMe₂)* + HNMe₂", "notation": "A star marks what is bound to the surface. The atoms before a grafted atom count the surface's hydrogens that its ligands have taken, and it may be bonded to more. NMe₂ is dimethylamido.", "molecules": ["Sb(NMe₂)₃, tris(dimethylamido)antimony", "H, hydrogen atom", "HNMe₂, dimethylamine"], "structure_from": "r²SCAN+rVV10 in our DFT code relaxed it, after a search with a learned potential. In that functional the step's energy is -1.38 eV, where a negative one is downhill. That doesn't show that the step occurs, and the product may have lower forms.", "series": ["Core levels after a step on α-cristobalite SiO₂(101) with 4.9 single silanols per nm²: first M(NMe₂)₃ binds at O–H and loses NMe₂ as HNMe₂; and in this step an H atom takes the grafted group's NMe₂, as HNMe₂, changing the central atom M", "Core levels after a step on α-cristobalite SiO₂(101) with 4.9 single silanols per nm²: first SbL₃ binds at O–H and loses L as HL; and in this step an H atom takes the grafted group's L, as HL, changing the ligand L"], "slab": "The slab was cut from the bulk crystal, with two sheets of tetrahedra. Its lowest layers are held at the bulk's places, and their cut bonds are capped with H. Its top was annealed with the learned potential PET-MAD-S 1.6, and r²SCAN+rVV10 then chose among several forms. Here its cell has 64 O, 32 Si, 21 H, Sb, 2 C and N in all, on 1.63 nm², which makes 0.61 of the added species per nm².", "definition": "A binding energy is the energy that takes one electron out of that atom's core shell, with the other electrons relaxed and the nuclei held, as in the main line of an X-ray photoelectron spectrum (XPS). It counts from the clean face's vacuum level, with the substrate's own lines held where they are on the clean face, as spectra are aligned in practice. A measured spectrum counts from the sample's Fermi level, and so lies several eV lower, so it's the distances between the lines here, the substrate's included, that compare with one. A shift is this line less the other, so that a positive one is a higher binding energy. Its initial-state part is the change in the depth of the shell's Kohn–Sham level without a hole, and its final-state part is the rest, which is negative where the hole is better screened. Satellites, multiplets and vibrations are left out.", "method": "Plane-wave PAW DFT in VASP 6.6.1, in r²SCAN, HSE06 and PBEsol, all on that one structure, with a cutoff of 450 eV, real-space projectors, Gaussian smearing of 0.05 eV, the Γ point, and the Coulomb kernel cut off across the vacuum. The PAW files are O, Si_GW, H, Sb_d_GW, C and N_GW. Each energy is the difference of two self-consistent total energies, with and without the hole (ΔSCF). The hole is spherical and has no spin, and the rest of the core is frozen. The runs are spin-polarised, with the total moment held at 1 μB. The electron leaves the slab. Our own classical correction turns the thin slab, with a hole in every cell, into a thick solid with one hole. It treats the hole as a charge in a layered dielectric (after Komsa and Pasquarello, Phys. Rev. Lett. 110, 095505, 2013), whose permittivity is the slab's own answer to a field in r²SCAN. With a hole the bands' fillings are held, with few or no empty bands, so VASP's warnings of too few bands and of their order are expected. The energy is minimised until a step gains under 3 meV, or for at most 21 steps (twice, if those still gain over 30), in PBEsol from the ground state's orbitals, and then in each other functional from the last one's. That aims at the state which grows out of the ground state, though where the hole pulls an empty level down, electrons can drift into it. Charges are Bader's, from critic2, and count the hole's own. They're only a rough guide to a shift, since a hole makes its atom's basin swell, and the border between two atoms of one element moves easily. So a species' gain of Bader electrons overstates what the hole draws from the slab, most of all where its atom is bonded to the surface. A bond here is a distance within about 0.4 Å of the sum of two covalent radii.", "scale": "The calculation gives only differences, so each functional is made to match one measured line of each element, which no shift depends on: Sb 3d5/2 at 528.2 eV from the Fermi level in antimony (as given by the X-Ray Data Booklet), with HSE06 made to match r²SCAN on SbH3 gas instead; N 1s at 405.52 eV in NH3 gas (as given by Jana and Herbert, 2023); C 1s at 290.84 eV in CH4 gas (as given by Wang and Chong, 2025); O 1s at 539.9 eV in H2O gas (as given by Ozaki et al., 2016); Si 2p3/2 at 107.1 eV in SiH4 gas (our estimate from the 107.3 eV that Ozaki et al., 2016 give for Si 2p, which we take for the doublet's centre). ", "known_errors": "Our lab check was on OH, water and small molecules on oxides, half of them on TiO₂. r²SCAN missed 14 measured shifts between two lines of one element in one sample by 0.30 eV on average, or 11% of their mean size (HSE06 by 0.31 eV and PBEsol by 0.29 eV), and by 1.1 at most, and had the right sign in 14 of the 14 of 0.2 eV or more. It missed 4 distances between lines of unlike elements by 0.34 eV on average, or 0.16% (HSE06 by 0.26 eV and PBEsol by 0.53 eV), and by 0.5 at most. That met our own marks. It had no case like this one, with such a species on this sort of substrate, so these values' errors may be larger. The scale of Sb is set in a metallic crystal, and carries over to other materials less well. On such scales r²SCAN's binding energies of gases were off from measurements by -0.1 to +0.1 eV for Sn, -1.2 to -0.3 eV for Ti, -1.1 to -0.3 eV for Cr, +0.3 to +0.4 eV for Fe and +0.2 to +0.9 eV for Co (at most 0.3%), and no other element was tested. A distance between such a line and another element's has that error too, and shifts between like compounds should be surer. On the molecules by which we chose the PAW files, r²SCAN's shifts differed on average from those of all-electron PySCF, whose whole core relaxes, by 0.01 eV for Sb (0%; 3 molecules; 0.03 eV in the final-state part alone), 0.04 eV for N (1%; 8 molecules; 0.02 eV in the final-state part alone), 0.05 eV for C (1%; 10 molecules; 0.03 eV in the final-state part alone), 0.03 eV for O (2%; 8 molecules; 0.05 eV in the final-state part alone) and 0.18 eV for Si (7%; 6 molecules; 0.11 eV in the final-state part alone). In tests on a few insulators and semiconductors, a line moved by 0.03 eV on average and 0.16 at most with the holes twice as far apart, at the same coverage (21 holes, in PBEsol); by 0.03 eV on average and 0.10 at most with a thicker slab (9 holes, in PBEsol); by 0.01 eV on average and 0.08 at most with a finer k-mesh (15 holes, in PBEsol); by 0.03 eV on average and 0.13 at most with a cutoff of 600 eV and exact projectors (9 holes, in r²SCAN). Between our thin slabs of one compound, the distance of the substrate's own lines from each other varies by up to about 0.4 eV (0.7 in SrTiO₃). No shift of a surface species from a free molecule was checked against measurements, and such a one also has the error of the face's vacuum level. The lines are for this coverage, and include the field of the species in the other cells. In three PBEsol tests outside metals, a quarter of the coverage moved a line by 0.14 to 0.37 eV, or 14 to 27% of the species' change to the vacuum level. A line also depends on its structure: bonds 0.02 Å shorter moved one molecule's Hf 4f by 0.22 eV.", "substrate": {"about": "Its own lines are of a hole on one atom near the clean slab's middle, which is only 4 Å under its outermost atoms, moved by their initial-state shifts to the mean of that element's atoms there.", "binding_energy_eV": {"Si 2p3/2": {"r²SCAN": 108.64, "HSE06": 108.69, "PBEsol": 108.4}, "O 1s": {"r²SCAN": 537.97, "HSE06": 537.95, "PBEsol": 537.94}}, "electronic_permittivity_in_the_slab's_middle_in_r²SCAN": 2.2, "change_of_the_vacuum_level_from_the_clean_face's_in_r²SCAN_eV": -0.28}, "lines": [{"line": "Sb 3d5/2", "atom": "Sb1", "which_is": "Sb in C2H6NSb, bonded to N, and to O of the surface", "atoms_like_it_with_itself": 1, "bond_lengths_ang": {"N": [2.01], "surface O": [2.01]}, "height_over_the_clean_face's_outermost_heavy_atom_ang": 1.4, "doubt": "Its energy was slow to settle, probably as electrons drifted into a level that the hole pulls down. So every functional's value may include some or all of that transfer, and a measured line may be split, or lie higher. The atom has a moment, so its measured line is split by the hole's spin, and this is only about the mean of those parts.", "binding_energy_eV": {"r²SCAN": 535.06, "HSE06": 535.19, "PBEsol": 535.03}, "shifts": [{"from": "free Sb(NMe2)3's Sb bonded to 3 N", "eV": {"r²SCAN": 0.37, "HSE06": 0.39, "PBEsol": 0.36}, "initial-state_part_in_r²SCAN_eV": 0.83, "final-state_part_in_r²SCAN_eV": -0.46}], "in_r²SCAN": {"bader_charge_without_and_with_the_hole_e": [1.16, 1.51], "species'_gain_of_bader_electrons_with_the_hole": 0.22, "moment_without_and_with_the_hole_muB": [0.37, 0.3], "correction_for_the_hole's_images_already_included_eV": 2.18}}, {"line": "N 1s", "atom": "N2", "which_is": "N in C2H6NSb, bonded to 2 C and Sb", "atoms_like_it_with_itself": 1, "bond_lengths_ang": {"C": [1.45, 1.45], "Sb": [2.01]}, "height_over_the_clean_face's_outermost_heavy_atom_ang": 1.5, "doubt": "Its energy was slow to settle, probably as electrons drifted into a level that the hole pulls down. So every functional's value may include some or all of that transfer, and a measured line may be split, or lie higher. ", "binding_energy_eV": {"r²SCAN": 403.68, "HSE06": 403.68, "PBEsol": 403.89}, "shifts": [{"from": "free Sb(NMe2)3's N bonded to 2 C and Sb", "eV": {"r²SCAN": 0.37, "HSE06": 0.32, "PBEsol": 0.39}, "initial-state_part_in_r²SCAN_eV": 1.01, "final-state_part_in_r²SCAN_eV": -0.64}], "in_r²SCAN": {"bader_charge_without_and_with_the_hole_e": [-1.3, -1.2], "species'_gain_of_bader_electrons_with_the_hole": 0.14, "moment_without_and_with_the_hole_muB": [0.11, 0.02], "correction_for_the_hole's_images_already_included_eV": 2.2}}, {"line": "C 1s", "atom": "C3", "which_is": "C in C2H6NSb, bonded to 3 H and N", "atoms_like_it_with_itself": 2, "bond_lengths_ang": {"H": [1.09, 1.1, 1.1], "N": [1.45]}, "height_over_the_clean_face's_outermost_heavy_atom_ang": 1.2, "doubt": "Its energy was slow to settle, probably as electrons drifted into a level that the hole pulls down. So every functional's value may include some or all of that transfer, and a measured line may be split, or lie higher. ", "binding_energy_eV": {"r²SCAN": 290.9, "HSE06": 290.88, "PBEsol": 290.96}, "shifts": [{"from": "free Sb(NMe2)3's C bonded to 3 H and N", "eV": {"r²SCAN": 0.0, "HSE06": -0.04, "PBEsol": 0.05}, "initial-state_part_in_r²SCAN_eV": 0.6, "final-state_part_in_r²SCAN_eV": -0.6}], "in_r²SCAN": {"bader_charge_without_and_with_the_hole_e": [0.38, -0.73], "species'_gain_of_bader_electrons_with_the_hole": 0.09, "range_of_the_like_atoms'_initial-state_shifts_from_this_one_eV": [0.0, 0.05], "correction_for_the_hole's_images_already_included_eV": 2.18}}, {"line": "O 1s", "atom": "O4", "which_is": "surface O bonded to Si, and to Sb of the species", "atoms_like_it_with_itself": 1, "bond_lengths_ang": {"Si": [1.61], "species Sb": [2.01]}, "height_over_the_clean_face's_outermost_heavy_atom_ang": -0.3, "doubt": "Its energy was slow to settle, probably as electrons drifted into a level that the hole pulls down. So every functional's value may include some or all of that transfer, and a measured line may be split, or lie higher. ", "binding_energy_eV": {"r²SCAN": 536.76, "HSE06": 536.72, "PBEsol": 536.87}, "shifts": [{"from": "the substrate's own line", "eV": {"r²SCAN": -1.21, "HSE06": -1.23, "PBEsol": -1.07}, "initial-state_part_in_r²SCAN_eV": -0.43, "final-state_part_in_r²SCAN_eV": -0.78}], "in_r²SCAN": {"bader_charge_without_and_with_the_hole_e": [-1.48, -0.87], "correction_for_the_hole's_images_already_included_eV": 2.08}}], "agreement_of_the_functionals": {"shifts_whose_sign_they_agree_on": 3, "shifts_whose_sign_they_disagree_on": 0, "other_shifts_within_0.1_eV_of_zero_in_one_or_more": 1, "their_mean_span": "0.09 eV, or 17% of the shifts' mean size"}, "clean_face's_top_atoms'_binding_energies_in_r²SCAN_eV": ["O bonded to H and Si, 0.3 Å deep: 538.52", "O bonded to 2 Si, 1.3 Å deep: 538.13", "O bonded to 2 Si, 1.9 Å deep: 538.04", "O bonded to 2 Si, 2.9 Å deep: 537.98"], "structure": {"about": "In Å, with z along the outward normal. The atoms with lines are numbered, and the rest of the species and the slab's nearest atoms follow.", "cell_ang": [[12.857, 0.0, 0.0], [-2.052, 12.692, 0.0], [0.0, 0.0, 22.0]], "atoms": ["Sb1 0.00 0.00 0.00", "N2 -1.39 -1.45 0.06", "C3 -2.79 -1.25 -0.24", "O4 -0.68 0.78 -1.73", "C -1.09 -2.72 0.68", "H -1.41 -3.54 0.03", "H -0.01 -2.83 0.84", "H -1.60 -2.83 1.65", "H -2.96 -0.25 -0.64", "H -3.41 -1.36 0.66", "H -3.14 -1.98 -0.98", "Si -0.82 0.08 -3.17", "H -0.69 3.23 -1.29", "O -0.27 1.13 -4.29", "O 0.03 -1.29 -3.27", "O -2.34 -0.36 -3.53", "O -2.73 -5.40 -1.42", "O -1.13 -3.66 -2.74", "O -4.86 -0.49 -2.74", "O -3.72 -3.81 -3.18", "H -2.39 -6.29 -1.29", "Si -3.81 0.29 -3.71", "Si -2.39 -4.67 -2.84", "H 2.96 0.02 -1.33", "H -6.14 -3.16 -1.33", "O 1.71 2.53 -3.15", "Si 0.55 2.52 -4.29", "O 2.87 0.98 -1.36", "O -6.43 -2.24 -1.42", "O -1.04 4.12 -1.42", "O -3.67 1.85 -3.30", "Si -6.12 -1.49 -2.83"]}, "run_times": ["the ground state of a slab in VASP, in PBEsol and then r²SCAN and then HSE06, with its answer to a field (121 atoms): 5,596 s on 16 vCPUs (AMD EPYC).", "a core hole of a slab in VASP, in PBEsol and then r²SCAN and then HSE06, 4 runs (121 atoms): 2,695 to 4,256 s each on 16 vCPUs (AMD EPYC, Intel Xeon)."]}